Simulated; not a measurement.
{"formula": "ZrGeO4", "space_group": "I4_1/a", "property": "point defect", "of": {"defect": "N on O's site"}, "method": {"name": "HSE06 supercell at one k-point, with the atoms held where r²SCAN left them after a search in PBEsol, and corrected for its size", "program": "VASP 6.6.1, with our DFT code for the band gap and the permittivities, and pydefect 0.10.1 for the correction", "known_error": "Only two deep acceptors' levels were checked, which were 0.06 and 0.13 eV deeper than measured."}, "notes": ["Charges from +1 to −1 were calculated, in a supercell of 96 atoms whose images lie 9.7 Å apart. There, at one mean-value k-point, away from Γ, VASP relaxed eight defect structures with PBEsol, and then, with r²SCAN, the best at each charge that the defect held. A relaxation stops, often at its first step in the second functional, once it is predicted to gain under 4 meV more in the first or 8 meV in the second, and that gain is counted. One that runs out of steps may have up to 50 meV left. The size correction (after Kumagai and Oba) uses a static permittivity of 14.5 to 18.4 by axis.", "Each charge's spin was chosen in PBEsol, at a k-point that splits degenerate levels, so a higher one may be the true one. Only the nearest neighbours are listed, so longer bonds may be left out.", "The remaining notes are on the crystal's structure and ground state.", "The gap in r²SCAN is typically 20 to 30% too narrow, by our tests."], "caution": "Some of these results are doubtful; see the notes after them.", "structure": {"origin_choice": 2, "cell": {"a": 4.872, "c": 10.595}, "sites": [["Zr", "4a", 0, 0.25, 0.125], ["Ge", "4b", 0, 0.25, 0.625], ["O", "16f", 0.172, 0.0166, 0.2935]], "relaxed_in": "r²SCAN", "starting_structure": "a measured one from the Crystallography Open Database"}, "values": {"host_band_gap_eV": 5.78, "stable_charges": [1, 0, -1], "transition_levels": [{"charges": "+1/0", "above_valence_band_eV": 1.23, "below_conduction_band_eV": 4.55}, {"charges": "0/-1", "above_valence_band_eV": 2.31, "below_conduction_band_eV": 3.47}]}, "ground_state": {"method": "r²SCAN", "program": "our DFT code", "energy_above_hull_meV_per_atom": 0, "magnetic_order": "none"}, "notes_on_the_results": {"notes": ["VASP then ran HSE06 on three of the defect's structures and on the perfect cell, with the atoms held. Those are the states that were stable in r²SCAN or might become so, and the hybrid hasn't tested any other charge. The valence-band top is the perfect cell's highest level, moved by r²SCAN's step from its k-point to the true top, and the gap of 5.8 eV is HSE06's by our DFT code.", "As the Fermi level rises through the gap, the defect's charge goes from +1 to 0, then −1. (+1/0) lies 1.23 eV above the valence-band top and 4.55 eV below the conduction-band bottom. (0/−1) lies 2.31 eV above the valence-band top and 3.47 eV below the conduction-band bottom.", "Counting from the valence-band top, the study from r²SCAN's energies, in the same gap, has (+1/0) at 1.32 eV; (0/−1) at 2.34 eV.", "At a charge of −1, it has 2 Ge at 1.80 to 2.11 Å and 2 Zr at 2.18 to 2.29 Å, where O had 1 Ge at 1.77 Å and 2 Zr at 2.14 to 2.28 Å, and lies 0.3 Å off the site. At a charge of 0, with one unpaired electron and 73% of the atoms' spin on one N, it has 1 Ge at 1.82 Å and 2 Zr at 2.18 to 2.25 Å, where O had 1 Ge at 1.77 Å and 2 Zr at 2.14 to 2.28 Å. At a charge of +1, with two unpaired electrons and 72% of the atoms' spin on one N, it has 1 Ge at 1.88 Å and 2 Zr at 2.37 to 2.43 Å, where O had 1 Ge at 1.77 Å and 2 Zr at 2.14 to 2.28 Å.", "HSE06 often makes so wide a gap too narrow, by a few tenths of an eV or, in the widest, by over 2 eV, so levels may lie further from one edge or both than is given, and one just inside the true gap may be missed."]}, "run_times": {"this_property": ["Our DFT code, r²SCAN single point (12 atoms, 75 k-points): 4 s on 4 vCPUs (Intel Xeon).", "Our DFT code, HSE06 single point with band energies (12 atoms, 4×4×4 k-mesh, bands at 4 k-points): 38 s on 16 vCPUs (AMD EPYC).", "Our DFT code, r²SCAN single point with band energies (12 atoms, 147 k-points, bands at 4 k-points): 8 s on 4 vCPUs (AMD EPYC).", "Our DFT code, r²SCAN DFPT Γ-point phonons, permittivity and Born charges with their ground state (12 atoms, 75 k-points, further k-points of its own for the field's response): 14 s on 16 vCPUs (AMD EPYC).", "pydefect, finite-size charge corrections, 9 runs: 2 to 3 s each on 4 vCPUs (AMD EPYC), summing to 20 s.", "Its runs, timed or not, include those on the perfect crystal, and the semilocal search for the defect's structures."]}}